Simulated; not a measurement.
{"formula": "Sr2CaTi3O9", "space_group": "Fmm2", "property": "electric field gradients and quadrupole couplings", "method": {"name": "r²SCAN", "program": "dft", "known_error": "In our tests on 74 crystals, 83 quadrupole couplings of various elements lay typically 10% from the measured ones, and within 25% four times in five, though small ones can be far off."}, "notes": ["The gradients are for atoms at rest. Vzz is the tensor's principal value of largest size. A coupling is the size of eQVzz/h, for the isotope's tabulated quadrupole moment Q (Stone, IAEA, INDC(NDS)-0833, 2021). A site's number counts its element's sites in the structure's order.", "The remaining notes are on the crystal's structure and ground state.", "The gap in r²SCAN is typically 20 to 30% too narrow, by our tests."], "caution": "Some of these results are doubtful; see the notes after them.", "structure": {"cell": {"a": 7.729, "b": 23.17, "c": 7.829}, "sites": [["Sr", "4a", 0, 0, -0.0012], ["Sr", "4a", 0, 0, 0.5], ["Sr", "8c", 0, 0.1676, 0.0068], ["Ca", "8c", 0, 0.1663, 0.5092], ["Ti", "8b", 0.25, 0.25, 0.2598], ["Ti", "16e", 0.2492, 0.0844, 0.7555], ["O", "8b", 0.25, 0.25, 0.0036], ["O", "8c", 0, 0.073, 0.7412], ["O", "8c", 0, 0.0967, 0.2682], ["O", "8c", 0, 0.236, 0.264], ["O", "8d", 0.2187, 0, 0.2501], ["O", "16e", 0.2087, 0.1672, 0.7435], ["O", "16e", 0.2388, 0.0844, 1.0005]], "relaxed_in": "r²SCAN", "starting_structure": "a calculated one from the Alexandria database"}, "values": {"sites": {"Sr1": {"Vzz_1e21_V_per_m2": -1.34, "asymmetry": 0.89, "isotope": "87Sr", "quadrupole_coupling_size_MHz": 9.91, "highest_NQR_line_MHz": 1.54}, "Sr2": {"Vzz_1e21_V_per_m2": -4.67, "asymmetry": 0.39, "isotope": "87Sr", "quadrupole_coupling_size_MHz": 34.5, "highest_NQR_line_MHz": 5.67}, "Sr3": {"Vzz_1e21_V_per_m2": -2.59, "asymmetry": 0.1, "isotope": "87Sr", "quadrupole_coupling_size_MHz": 19.1, "highest_NQR_line_MHz": 3.18}, "Ca": {"Vzz_1e21_V_per_m2": -2.4, "asymmetry": 0.08, "isotope": "43Ca", "quadrupole_coupling_size_MHz": 2.37, "highest_NQR_line_MHz": 0.508}, "Ti1": {"Vzz_1e21_V_per_m2": -0.4, "asymmetry": 0.14, "Vzz_axis": "towards a neighbouring O", "isotope": "49Ti", "quadrupole_coupling_size_MHz": 2.4, "highest_NQR_line_MHz": 0.514}, "Ti2": {"Vzz_1e21_V_per_m2": -0.37, "asymmetry": 0.78, "Vzz_axis": "at 69° to its shortest bond (to O)", "isotope": "49Ti", "quadrupole_coupling_size_MHz": 2.2, "highest_NQR_line_MHz": 0.44}, "O1": {"Vzz_1e21_V_per_m2": 1.24, "asymmetry": 0.31, "isotope": "17O", "quadrupole_coupling_size_MHz": 0.768, "highest_NQR_line_MHz": 0.226}, "O2": {"Vzz_1e21_V_per_m2": 1.8, "asymmetry": 0.64, "isotope": "17O", "quadrupole_coupling_size_MHz": 1.11, "highest_NQR_line_MHz": 0.312}, "O3": {"Vzz_1e21_V_per_m2": 1.49, "asymmetry": 0.42, "isotope": "17O", "quadrupole_coupling_size_MHz": 0.925, "highest_NQR_line_MHz": 0.269}, "O4": {"Vzz_1e21_V_per_m2": 1.65, "asymmetry": 0.51, "isotope": "17O", "quadrupole_coupling_size_MHz": 1.02, "highest_NQR_line_MHz": 0.293}, "O5": {"Vzz_1e21_V_per_m2": 1.94, "asymmetry": 0.06, "isotope": "17O", "quadrupole_coupling_size_MHz": 1.2, "highest_NQR_line_MHz": 0.36}, "O6": {"Vzz_1e21_V_per_m2": 1.71, "asymmetry": 0.21, "isotope": "17O", "quadrupole_coupling_size_MHz": 1.06, "highest_NQR_line_MHz": 0.315}, "O7": {"Vzz_1e21_V_per_m2": 1.52, "asymmetry": 0.16, "isotope": "17O", "quadrupole_coupling_size_MHz": 0.944, "highest_NQR_line_MHz": 0.282}}}, "ground_state": {"method": "r²SCAN", "program": "dft", "energy_above_hull_meV_per_atom": 13, "magnetic_order": "none"}, "notes_on_the_results": {"notes": ["Where the asymmetry is near 1, Vzz's sign and axis say little."]}, "run_times": {"this_property": ["r²SCAN single point with electric field gradients (30 atoms, 135 k-points): 25 s on 16 vCPUs (Intel Xeon)."]}}